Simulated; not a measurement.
{"series": "Zn(C2H5)2F* → Zn(C2H5)2* + F*, on the clean faces of conductors", "what_changes": "the face", "about": "These values are gathered from the members' own records, and the series may have further members that aren't given here. A pair of members is compared in the methods that have both. The methods disagree on it if two put it in opposite orders, each by more than any stated margin, and it's otherwise too close to tell if one is within that margin. Signs are counted likewise. A percentage is null where the mean size is within the margin. Agreement between methods doesn't show that they're right.", "quantities": [{"quantity": "the reaction's energy, in eV", "methods_and_checks": ["Plane-wave PAW DFT. rev-vdW-DF2 made the structures and vibrations, from starts that learned potentials proposed, and r²SCAN+rVV10, optB88-vdW and RPBE are single points on those structures. optB88-vdW is close kin to rev-vdW-DF2, so their agreement shows little, and RPBE has no dispersion, so it binds large fragments too weakly. A star marks what is adsorbed. Each fragment is alone in its cell on a clean face, where a film that grows is crowded and rough. Energies are electronic, with no zero-point energy unless they say so. Against 9 binding energies of H, O and small molecules on Ru, Rh and Ir, derived from measurements, the mean absolute error was 0.33 eV (29% of the mean size) in rev-vdW-DF2, 0.49 (43%) in r²SCAN+rVV10, 0.33 (29%) in optB88-vdW and 0.29 (25%) in RPBE. In rev-vdW-DF2, all of them were too strong. RPBE's error is mostly that of NH₃ and two alkanes, which it binds too weakly or not at all. In rev-vdW-DF2, 7 differences between them of over 0.2 eV (0.61 on average) were 25% off, and 100% had the right sign. So rev-vdW-DF2 missed our pass mark (0.2 eV and 25%, with differences under 50% off and 85% right in sign). Trends between faces are barely tested. No measured case had a halogen, a precursor or a large ligand, or was on Mo or a compound. In all 26 whole reactions that were checked against tabulated enthalpies (of metal halides, carbonyls and RuO₄), all four methods put the way from the gaseous precursor to the film too far uphill, by a mean 1.6 to 1.9 eV a molecule (47% to 57% of the mean size). Their spread doesn't show this error, and how it's shared among the steps is unknown."], "members": [{"member": "Mo(110)", "rev-vdW-DF2": -0.21, "r²SCAN+rVV10": -0.22, "optB88-vdW": -0.24, "RPBE": -0.39}, {"member": "W(110)", "rev-vdW-DF2": -0.2, "r²SCAN+rVV10": -0.22, "optB88-vdW": -0.18, "RPBE": -0.19}], "agreement": {"margin": 0.05, "all methods but RPBE": {"on_each_member's_sign": {"agree": 2, "disagree": 0}, "on_each_pair's_order": {"agree": 0, "disagree": 0, "too_close_to_tell": 1}}, "all methods": {"on_each_member's_sign": {"agree": 2, "disagree": 0}, "on_each_pair's_order": {"agree": 0, "disagree": 0, "too_close_to_tell": 1}}, "r²SCAN+rVV10 against rev-vdW-DF2": {"on_each_member's_sign": {"agree": 2, "disagree": 0}, "on_each_pair's_order": {"agree": 0, "disagree": 0, "too_close_to_tell": 1}, "mean_difference": -0.015, "mean_absolute_difference_as_percent_of_the_mean_size": 7.3, "mean_absolute_difference_in_changes_between_members_as_percent_of_their_mean_size": null}, "optB88-vdW against rev-vdW-DF2": {"on_each_member's_sign": {"agree": 2, "disagree": 0}, "on_each_pair's_order": {"agree": 0, "disagree": 0, "too_close_to_tell": 1}, "mean_difference": -0.005, "mean_absolute_difference_as_percent_of_the_mean_size": 12.2, "mean_absolute_difference_in_changes_between_members_as_percent_of_their_mean_size": null}, "RPBE against rev-vdW-DF2": {"on_each_member's_sign": {"agree": 2, "disagree": 0}, "on_each_pair's_order": {"agree": 0, "disagree": 0, "too_close_to_tell": 1}, "mean_difference": -0.085, "mean_absolute_difference_as_percent_of_the_mean_size": 46.3, "mean_absolute_difference_in_changes_between_members_as_percent_of_their_mean_size": null}}}, {"quantity": "the barrier, as the rise from the reactants to the highest of them, the top and the products, in eV", "methods_and_checks": ["Plane-wave PAW DFT. rev-vdW-DF2 made the structures and vibrations, from starts that learned potentials proposed, and r²SCAN+rVV10, optB88-vdW and RPBE are single points on those structures. optB88-vdW is close kin to rev-vdW-DF2, so their agreement shows little, and RPBE has no dispersion, so it binds large fragments too weakly. A star marks what is adsorbed. Each fragment is alone in its cell on a clean face, where a film that grows is crowded and rough. Energies are electronic, with no zero-point energy unless they say so. Against 15 barriers of small molecules on Ru, Rh, Ir and NiAl, derived from measurements (three are those of functionals that match molecular beams, one of them RPBE), the mean absolute error was 0.41 eV (46% of the mean size) in rev-vdW-DF2, 0.50 (55%) in r²SCAN+rVV10, 0.35 (39%) in optB88-vdW and 0.16 (18%) in RPBE. On average rev-vdW-DF2 put the 7 from the gas 0.56 eV (77%) too low, the 5 splittings on the surface 0.29 eV (31%) too low and the 3 recombinations 0.28 eV (22%) too high. In rev-vdW-DF2, 29 differences between them of over 0.2 eV (0.87 on average) were 58% off, and 86% had the right sign. So rev-vdW-DF2 missed our pass mark (0.2 eV and 25%, with differences under 50% off and 85% right in sign). RPBE met it. Trends between faces are barely tested. No measured case had a halogen, a precursor or a large ligand, or was on Mo or a silicide. In all 26 whole reactions that were checked against tabulated enthalpies (of metal halides, carbonyls and RuO₄), all four methods put the way from the gaseous precursor to the film too far uphill, by a mean 1.6 to 1.9 eV a molecule (47% to 57% of the mean size). Their spread doesn't show this error, and how it's shared among the steps is unknown."], "members": [{"member": "Mo(110)", "note": "In DFT a rough band between a minimum of the reactants and one of the products showed no saddle above both, so the top is the highest minimum on it. ", "rev-vdW-DF2": 0.0, "r²SCAN+rVV10": 0.0, "optB88-vdW": 0.0, "RPBE": 0.0}, {"member": "Ru(0001)", "note": "On the lowest proposed path DFT couldn't converge this step's saddle, so the barrier is only an estimate, which may be too high or too low. Further bonds part past its top.", "r²SCAN+rVV10": 0.36, "optB88-vdW": 0.07, "RPBE": 0.0}, {"member": "W(110)", "note": "Further bonds part past its top. ", "rev-vdW-DF2": 0.05, "r²SCAN+rVV10": 0.1, "optB88-vdW": 0.03, "RPBE": 0.0}]}]}